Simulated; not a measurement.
{"formula": "C10H17NO", "space_group": "P-1", "property": "spin–orbit splittings at the band edges", "method": {"name": "r²SCAN with spin–orbit coupling", "program": "dft", "known_error": "In our tests on 11 semiconductors with no atom heavier than tellurium, r²SCAN's split-off energies were typically 5% under the measured ones (in Carrier and Wei, arXiv:cond-mat/0403409), while its gaps are usually too narrow, and its spin splittings have had only one test against measurement (Sakano et al., arXiv:1205.3005)."}, "notes": ["The bands, and so the gap, were made self-consistent with spin–orbit coupling, with no atom moved.", "The crystal has an inversion, which with time reversal keeps every level twofold, so no band's spins are split.", "Coordinates of k are in the reciprocal axes of the conventional cell.", "The remaining notes are on the crystal's structure and ground state.", "In a crystal of molecules, the gap in r²SCAN+rVV10 was typically 35 to 45% narrower than by G₀W₀ in our tests."], "values": {"r²SCAN_gap_without_the_coupling_eV": 3.41, "r²SCAN_gap_with_the_coupling_eV": 3.41, "valence_top_at": "zone-boundary point k = (0.5, 0.5, 0.5)", "conduction_bottom_at": "near k = (0.3, −0.31, 0)", "valence_spin_splitting_meV": 0, "valence_spin_splitting_coefficient_α_eV_Å": 0, "conduction_spin_splitting_meV": 0, "conduction_spin_splitting_coefficient_α_eV_Å": 0}, "structure": {"cell": {"a": 7.562, "b": 7.456, "c": 8.779, "alpha": 80.22, "beta": 75.27, "gamma": 70.3}, "sites": [["C", "2i", 0.0031, 0.0662, 0.2604], ["C", "2i", 0.0492, 0.3879, 0.2562], ["C", "2i", 0.1364, 0.5468, 0.6645], ["C", "2i", 0.1364, 0.1905, 0.193], ["C", "2i", 0.1681, 0.2096, 0.0118], ["C", "2i", 0.1667, 0.5138, 0.2302], ["C", "2i", 0.2068, 0.8258, 0.7381], ["C", "2i", 0.2325, 0.3535, 0.6037], ["C", "2i", 0.2736, 0.6609, 0.6356], ["C", "2i", 0.3291, 0.0833, 0.2418], ["H", "2i", 0.0185, 0.0093, 0.3817], ["H", "2i", 0.0311, 0.2633, 0.9743], ["H", "2i", 0.0543, 0.9431, 0.1906], ["H", "2i", 0.1369, 0.2749, 0.5982], ["H", "2i", 0.1185, 0.6335, 0.3023], ["H", "2i", 0.2269, 0.7702, 0.8585], ["H", "2i", 0.247, 0.0695, 0.9678], ["H", "2i", 0.2489, 0.3084, 0.9559], ["H", "2i", 0.2951, 0.9212, 0.694], ["H", "2i", 0.2976, 0.7137, 0.5093], ["H", "2i", 0.332, 0.2649, 0.6785], ["H", "2i", 0.3206, 0.3675, 0.4852], ["H", "2i", 0.3127, 0.0757, 0.37], ["H", "2i", 0.4131, 0.5626, 0.6536], ["H", "2i", 0.3785, 0.9375, 0.2077], ["H", "2i", 0.439, 0.1516, 0.1852], ["H", "2i", 0.5142, 0.6169, 0.0395], ["O", "2i", 0.4033, 0.641, 0.1307], ["N", "2i", 0.3244, 0.4972, 0.1269]], "relaxed_in": "r²SCAN+rVV10", "starting_structure": "a measured one from the Crystallography Open Database"}, "ground_state": {"method": "r²SCAN+rVV10", "program": "dft", "energy_above_hull_meV_per_atom": 164, "magnetic_order": "none"}, "notes_on_the_results": {"notes": ["Without the coupling, neither edge is a threefold level that lies clear of the other bands, so no split-off energy is given.", "The remaining notes are on the crystal's structure and ground state.", "Its volume ends 10% smaller than in the measured structure from which it began. The calculation leaves out thermal and zero-point expansion."]}, "run_times": {"this_property": ["r²SCAN single point, 2 runs (58 atoms): 4 s (3×3×3 k-mesh) and 17 s (100 k-points) on 16 vCPUs.", "r²SCAN single point with band energies, 2 runs (58 atoms, 3×3×3 k-mesh): 13 s (bands at 94 k-points) and 14 s (bands at 23 k-points) on 16 vCPUs.", "r²SCAN+SOC single point with band energies (58 atoms, 3×3×3 k-mesh, with a search for the band edges over many further k-points): 40 s on 16 vCPUs (Intel Xeon).", "Together these used 23 vCPU-minutes."]}}